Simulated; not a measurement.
{"formula": "Li5MgAu6", "space_group": "P2/m", "property": "orbital make-up of the electronic states", "method": {"name": "r²SCAN, with Löwdin's projections of the states", "program": "our DFT code", "known_error": "In our tests on 61 crystals, our DFT code and VASP agreed within 0.05 eV on a centre and 1 point on a share nine times in ten, but another choice of orbitals often changes a share by 10 to 60% of itself, and typically moves a centre by 0.1 eV, or by 0.3 for an early metal's d and 0.7 for a metal's p."}, "notes": ["Our DFT code projects the states on free atoms' orbitals, made orthogonal by Löwdin's method, and our own script averages over energy, so counts and shares are approximate.", "A shell's centre is the mean energy of the middle 80% of its filled states, over all its element's atoms, and its marks are the means around their 10% and 90% points. Its count includes its share of the bonds, so a formally empty shell has one too.", "Energies are from the Fermi level, and states are counted down to −12 eV. A shell may have gaps between its marks, so its centre is a mean and needn't be a level. Weight in a distant band can pull a mark far out, and the centre too.", "Densities of states are of both spins, and are converged to about 5%, except beside narrow peaks and in dips. Those at the Fermi level are averaged over about 0.1 eV, so beside a steep edge they take in its tail.", "These states are calculated without spin–orbit coupling, which would split Au 5d."], "caution": "Some of these results are doubtful; see the notes after them.", "structure": {"cell": {"a": 4.42, "b": 6.262, "c": 6.873, "beta": 105.55}, "sites": [["Li", "1a", 0, 0, 0], ["Li", "2m", 0.3336, 0, 0.6691], ["Li", "2n", 0.3349, 0.5, 0.6674], ["Mg", "1b", 0, 0.5, 0], ["Au", "2j", 0.5, 0.2397, 0], ["Au", "4o", 0.1707, 0.2456, 0.3397]], "relaxed_in": "r²SCAN", "starting_structure": "a calculated one from the Alexandria database"}, "values": {"filled_shells": {"Au 5d": {"electrons_per_atom": 9.8, "centre_eV": -4.57, "lower_mark_eV": -5.6, "upper_mark_eV": -3.3}}, "states_at_the_fermi_level_per_eV_per_atom": 0.24, "mean_states_per_eV_per_atom_in_ranges_from_the_fermi_level": {"−1.5 to 0 eV": 0.21, "−0.3 to 0 eV": 0.23, "0 to 0.3 eV": 0.25, "0 to 1.5 eV": 0.25}, "shares_at_the_fermi_level_percent": {"Au 5d": 10, "the rest": 90}, "states_at_the_fermi_level_per_eV_per_atom_of_its_element": {"Au 5d": 0.046}}, "ground_state": {"method": "r²SCAN", "program": "our DFT code", "energy_above_hull_meV_per_atom": 3, "magnetic_order": "none"}, "notes_on_the_results": {"notes": ["Within 1.5 eV of the Fermi level the density of states, per eV and atom and averaged over about 0.1 eV, is highest (0.25) at +0.40 eV. Within 1.5 eV of the Fermi level it is lowest (0.19) at −0.85 eV.", "The rest of the states lies in shells that aren't named, such as most elements' outer s, or in no orbital, as between the atoms. At the Fermi level it is so large that the named shells are a poor description. Most metals' empty p shells aren't projected on, so their neighbours' counts and shares take in part of that weight."]}, "run_times": {"this_property": ["Our DFT code, r²SCAN single point with density of states (12 atoms, 288 k-points, 1,760-point k-mesh for the density of states): 53 s on 16 vCPUs (Intel Xeon)."]}}